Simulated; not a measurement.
{"series": "A free film of cubic (Fm-3m) HfO2 with (110) faces, 8 layers of cations thick, at its crystal's own lattice, with n × (H2O taken up) on each face of the cell", "what_changes": "the number n", "about": "These values are gathered from the members' own records, and the series may have further members that aren't given here. A pair of members is compared in the methods that have both. The methods disagree on it if two put it in opposite orders, each by more than any stated margin, and it's otherwise too close to tell if one is within that margin. Signs are counted likewise. A percentage is null where the mean size is within the margin. Agreement between methods doesn't show that they're right.", "quantities": [{"quantity": "the film's energy over the compound's usual crystal, against free H2O at 0 K, in meV per cation", "methods_and_checks": ["Single points, in VASP unless another code is named, on r²SCAN+rVV10 structures that the learned potential PET-MAD searched, at 0 K with static nuclei. One-shot HSE06 is HSE06's energy and levels on r²SCAN+rVV10's orbitals, without self-consistency. r²SCAN+rVV10's adsorption energies of water, with no vibrations, against 10 heats measured on oxides' powders: 39% off on average (our mark is 25%), and 10 are too large in size; the changes between them are 59% off (mark 50%), and 26 of 33 go the right way. This missed our marks. r²SCAN+rVV10's adsorption energies of water and ammonia, with no vibrations, against 6 from thermal desorption off single faces of TiO2 and MgO: 24% off on average (our mark is 25%), and 5 are too large in size; the changes between them are 40% off (mark 50%), and 6 of 6 go the right way. This met our marks. r²SCAN+rVV10's surface energies with water, against 7 measured on powders: 62% off on average (our mark is 25%), and 0 are too large in size; the changes between them are 92% off (mark 50%), and 13 of 17 go the right way. This missed our marks. A search with twice the effort, from another seed, found a lower form, by over 0.02 J/m², in 3 of 34 films with an ending or moved ions that keep their phase. The largest gain was 0.09 J/m², or 8% of their mean surface energy. The records give the forms so found, but a film with no such start may have missed as much."], "members": [{"member": "n = 2", "note": "It has left its phase, as it was cut, and its middle fits the polar orthorhombic (Pca2₁) crystal.", "r²SCAN+rVV10": 129.2, "r²SCAN": 111.7, "PBEsol": 89.0, "LDA": 36.8, "one-shot HSE06": 120.2}, {"member": "n = 3", "note": "It has left its phase, as it was cut, and its middle fits the polar orthorhombic (Pca2₁) crystal. Some of its molecules are on no cation, and its levels depend on how those are turned, so they aren't compared.", "r²SCAN+rVV10": -12.2, "r²SCAN": -10.9, "PBEsol": -27.9, "LDA": -129.6, "one-shot HSE06": 21.4}], "agreement": {"margin": 3.0, "all methods": {"on_each_member's_sign": {"agree": 1, "disagree": 1}, "on_each_pair's_order": {"agree": 1, "disagree": 0}}, "r²SCAN against r²SCAN+rVV10": {"on_each_member's_sign": {"agree": 2, "disagree": 0}, "on_each_pair's_order": {"agree": 1, "disagree": 0}, "mean_difference": -8.1, "mean_absolute_difference_as_percent_of_the_mean_size": 13.3, "mean_absolute_difference_in_changes_between_members_as_percent_of_their_mean_size": 13.3}, "PBEsol against r²SCAN+rVV10": {"on_each_member's_sign": {"agree": 2, "disagree": 0}, "on_each_pair's_order": {"agree": 1, "disagree": 0}, "mean_difference": -27.9, "mean_absolute_difference_as_percent_of_the_mean_size": 39.5, "mean_absolute_difference_in_changes_between_members_as_percent_of_their_mean_size": 17.3}, "LDA against r²SCAN+rVV10": {"on_each_member's_sign": {"agree": 2, "disagree": 0}, "on_each_pair's_order": {"agree": 1, "disagree": 0}, "mean_difference": -105.0, "mean_absolute_difference_as_percent_of_the_mean_size": 148.4, "mean_absolute_difference_in_changes_between_members_as_percent_of_their_mean_size": 17.7}, "one-shot HSE06 against r²SCAN+rVV10": {"on_each_member's_sign": {"agree": 1, "disagree": 1}, "on_each_pair's_order": {"agree": 1, "disagree": 0}, "mean_difference": 12.3, "mean_absolute_difference_as_percent_of_the_mean_size": 30.1, "mean_absolute_difference_in_changes_between_members_as_percent_of_their_mean_size": 30.1}}}]}